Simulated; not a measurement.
{"material": "amorphous Si₀.₉Sn₀.₁O₂ on monolayer MoSe₂", "family": "amorphous insulators on monolayer channels", "design": {"channel": "MoSe2", "host": "Si", "guest": "Sn", "share": 0.1, "nitrogen": 0}, "what": "one periodic stack of amorphous Si₀.₉Sn₀.₁O₂ and monolayer MoSe₂, with two interfaces", "formula": "Mo12Sn5H8O96Se24Si41", "method": "A stack is periodic, with one perfect trigonal prismatic sheet of 12 formula units between the two faces of a film of the insulator. The film was melted and quenched alone by the learned potential PET-MAD, with every mass set to 25 u, and four hydrogens on each face, which extra anions balance (two H₂O in an oxide). Restraints kept it within 21 Å, the anions apart, and each hydrogen on an anion near its face. That potential, with D3's dispersion, laid the sheet on the film and set the stack's height. Then r²SCAN+rVV10 relaxed its atoms for up to about eight steps at Γ, and r²SCAN at one other k-point lined up the sheet and the film's middle by the potentials at their atoms. The insulator's edges are medians over 6 cells of the glass alone, which PET-MAD quenched and r²SCAN relaxed. They are from PBE0 with 1/ε∞ of exact exchange, in one snapshot of PET-MAD's zero-point and 300 K vibrations. The sheet is cut from the 2H crystal, as r²SCAN+rVV10 relaxes that. Its edges are the free sheet's in HSE06, each moved as spin–orbit coupling moves r²SCAN's. The code is our DFT code, but for the crystal, the spin–orbit shifts and the glass's ε∞, which are VASP's.", "check_against_measurements": {"summary": "This method failed its check, against 20 barriers for holes by photoemission on MoS₂ and WS₂ of one or more layers. A change of insulator was 1.31 eV off (root mean square), where 0.5 was allowed and predicting no change gives 1.28. The values were 1.0 eV off, and the worst, one each of TiO₂ and ZnO, 2.5 eV. Three changes of channel on silica were 0.95 eV off, against 0.57. Six conduction edges by internal photoemission were from 0.4 eV too low to 1.4 eV too high. These figures are from before hydrogen was tethered to the anions in the melt. The channel's gap, which the barrier for electrons subtracts, is unchecked, as are the density, the permittivity and the bonds.", "properties": {}}, "caveats": ["The barriers rest on the dipoles of the film's faces, which the potential and the assumed amount of hydrogen set, and the standard errors leave that out. The potential feels no long-range field, and nothing keeps a film unpolarised. So a stack's barriers are for the film's middle, between faces whose own can differ by 2 eV. An insulator that is grown on a sheet may meet it quite differently, and its screening of the sheet's gap isn't included.", "A stack has a gap if r²SCAN gives it over 0.3 eV at its one k-point. The others are averaged in, and the mean is unsound if they are the majority.", "By our own rule, a cell is partly crystallised if its cations' strongest Bragg peak is over half a perfect crystal's. Glassy ones have 0.15 to 0.4 of it, and some lie between.", "The hybrid's gaps of these glasses can miss those of real films by about 2 eV either way. Silica's is 9.9 eV against a measured 8.9 (Afanas'ev and Stesmans, 2000).", "The quick quench leaves defects in some films, such as molecules of water, or silicon with under four anions."], "this_stack": {"electron_barrier_ev": null, "hole_barrier_ev": null, "r2scan_gap_at_one_k_point_ev": 0.106}, "mean_of_all_stacks": {"electron_barrier_ev": null, "hole_barrier_ev": null, "percent_with_a_gap": 43.75}, "partly_crystallised": false, "strongest_bragg_peak_of_the_cations": 0.222, "closest_pair_across_without_hydrogen": {"atoms": "Se–O", "angstrom": 2.81}, "hydrogens_on_no_anion": 0, "oxygens_with_two_or_more_hydrogens": 1, "silicons_with_under_four_anions": 0, "quench_ps": 13.8, "structure_from_learned_potential": {"lattice_angstrom": [[11.46, 0.0, 0.0], [-5.73, 9.924, 0.0], [0.0, 0.0, 27.194]], "sites_fractional": [["Mo", 0.1397, 0.6264, 0.049], ["Se", 0.8017, 0.2902, 0.9893], ["Se", 0.8091, 0.294, 0.1099], ["Mo", 0.3056, 0.958, 0.0512], ["Se", 0.9727, 0.6259, 0.9883], ["Se", 0.9737, 0.6263, 0.1104], ["Mo", 0.1399, 0.1255, 0.0497], ["Se", 0.8067, 0.7924, 0.9887], ["Se", 0.8071, 0.7932, 0.1104], ["Mo", 0.3075, 0.4592, 0.0491], ["Se", 0.9737, 0.1251, 0.9878], ["Se", 0.9736, 0.1286, 0.1094], ["Mo", 0.4732, 0.792, 0.0501], ["Se", 0.1419, 0.4605, 0.9875], ["Se", 0.1388, 0.4588, 0.1086], ["Mo", 0.4732, 0.2918, 0.051], ["Se", 0.1412, 0.9593, 0.9891], ["Se", 0.138, 0.9593, 0.1111], ["Mo", 0.64, 0.6262, 0.0498], ["Se", 0.3081, 0.2913, 0.9898], ["Se", 0.3055, 0.2928, 0.1106], ["Mo", 0.807, 0.9593, 0.0496], ["Se", 0.4737, 0.6261, 0.9888], ["Se", 0.4729, 0.6253, 0.1106], ["Mo", 0.6388, 0.1247, 0.0509], ["Se", 0.3077, 0.7942, 0.9892], ["Se", 0.3052, 0.7902, 0.1111], ["Mo", 0.8066, 0.4598, 0.0497], ["Se", 0.4714, 0.1237, 0.991], ["Se", 0.473, 0.1252, 0.1121], ["Mo", 0.9735, 0.7925, 0.0496], ["Se", 0.6384, 0.4579, 0.9891], ["Se", 0.6413, 0.4608, 0.1113], ["Mo", 0.973, 0.2929, 0.0479], ["Se", 0.6394, 0.9593, 0.9891], ["Se", 0.6408, 0.9583, 0.1112], ["Si", 0.6844, 0.2387, 0.3474], ["O", 0.3987, 0.6799, 0.6683], ["Si", 0.052, 0.3416, 0.7559], ["O", 0.9591, 0.3039, 0.7067], ["O", 0.9693, 0.112, 0.5909], ["Sn", 0.1891, 0.496, 0.5923], ["O", 0.5759, 0.4636, 0.8617], ["O", 0.8034, 0.3788, 0.3697], ["O", 0.3745, 0.0784, 0.7118], ["Si", 0.4562, 0.8243, 0.6431], ["O", 0.6233, 0.8963, 0.8219], ["Si", 0.8546, 0.4783, 0.4166], ["O", 0.5473, 0.3278, 0.6948], ["O", 0.4678, 0.2549, 0.2208], ["O", 0.4423, 0.1284, 0.5398], ["O", 0.318, 0.2731, 0.5384], ["O", 0.8627, 0.189, 0.2204], ["Si", 0.6387, 0.8473, 0.3032], ["O", 0.529, 0.4372, 0.3774], ["Si", 0.8335, 0.2929, 0.2528], ["Si", 0.413, 0.9722, 0.7334], ["O", 0.8209, 0.4486, 0.542], ["O", 0.1317, 0.3415, 0.5453], ["O", 0.0995, 0.6538, 0.2323], ["Si", 0.6665, 0.0408, 0.7973], ["O", 0.1931, 0.481, 0.2203], ["O", 0.6678, 0.9171, 0.3596], ["O", 0.3406, 0.4033, 0.9005], ["O", 0.2956, 0.9805, 0.8461], ["O", 0.3375, 0.4629, 0.6186], ["Si", 0.3296, 0.3626, 0.4898], ["O", 0.6039, 0.8823, 0.6169], ["O", 0.0359, 0.7378, 0.3119], ["Si", 0.4449, 0.4894, 0.8598], ["Si", 0.5379, 0.8612, 0.5617], ["Si", 0.3686, 0.3092, 0.2422], ["Si", 0.8362, 0.3179, 0.8362], ["Si", 0.7279, 0.4613, 0.5834], ["O", 0.8087, 0.0712, 0.6614], ["Si", 0.0217, 0.7614, 0.3706], ["O", 0.2108, 0.2065, 0.2296], ["Si", 0.4827, 0.7559, 0.8281], ["O", 0.4269, 0.503, 0.7127], ["O", 0.595, 0.6361, 0.6401], ["Si", 0.3441, 0.7557, 0.3117], ["O", 0.7448, 0.2055, 0.2987], ["Si", 0.8431, 0.049, 0.2437], ["Si", 0.7098, 0.5, 0.8305], ["O", 0.5708, 0.3896, 0.5676], ["O", 0.1699, 0.1641, 0.8843], ["O", 0.2982, 0.846, 0.2783], ["O", 0.1351, 0.051, 0.4326], ["Sn", 0.5215, 0.9289, 0.4069], ["O", 0.9341, 0.08, 0.2951], ["O", 0.4518, 0.9201, 0.6844], ["O", 0.8759, 0.2459, 0.5351], ["O", 0.8464, 0.6129, 0.8582], ["O", 0.1378, 0.0294, 0.7644], ["Si", 0.3943, 0.2089, 0.6818], ["O", 0.4806, 0.7641, 0.444], ["O", 0.0226, 0.0559, 0.682], ["Si", 0.8184, 0.3315, 0.5073], ["O", 0.3718, 0.5225, 0.496], ["Si", 0.7563, 0.7058, 0.6387], ["O", 0.4315, 0.6832, 0.7752], ["O", 0.7775, 0.0781, 0.7545], ["O", 0.4639, 0.3687, 0.4653], ["O", 0.9054, 0.3805, 0.8891], ["Si", 0.5857, 0.4839, 0.4333], ["Si", 0.1386, 0.7891, 0.2653], ["Si", 0.8112, 0.1665, 0.7043], ["Si", 0.1274, 0.132, 0.7266], ["O", 0.5693, 0.2677, 0.3248], ["O", 0.6852, 0.9519, 0.256], ["O", 0.2895, 0.8523, 0.7643], ["O", 0.3811, 0.1939, 0.6227], ["O", 0.6995, 0.2124, 0.6992], ["Si", 0.9911, 0.2027, 0.5424], ["O", 0.6932, 0.5601, 0.7784], ["Si", 0.9092, 0.023, 0.6396], ["O", 0.3759, 0.443, 0.8051], ["O", 0.7621, 0.3563, 0.2194], ["Si", 0.5034, 0.6673, 0.4795], ["O", 0.9765, 0.4111, 0.273], ["Si", 0.3565, 0.5244, 0.7602], ["O", 0.9041, 0.4128, 0.459], ["O", 0.3687, 0.8169, 0.3651], ["Si", 0.1197, 0.5362, 0.2582], ["Si", 0.068, 0.1428, 0.4455], ["Si", 0.815, 0.6109, 0.7383], ["O", 0.8055, 0.6963, 0.6938], ["O", 0.2743, 0.231, 0.7025], ["O", 0.5877, 0.0014, 0.5344], ["O", 0.126, 0.9048, 0.2361], ["O", 0.9634, 0.3551, 0.7998], ["O", 0.1736, 0.8833, 0.385], ["O", 0.1155, 0.7217, 0.8378], ["O", 0.6059, 0.6279, 0.4519], ["O", 0.9975, 0.8685, 0.8493], ["O", 0.9505, 0.7024, 0.7698], ["O", 0.201, 0.2934, 0.4521], ["O", 0.4788, 0.7516, 0.2936], ["O", 0.2184, 0.6014, 0.3053], ["Si", 0.1982, 0.0348, 0.3819], ["Si", 0.6968, 0.3485, 0.686], ["O", 0.3793, 0.3211, 0.3014], ["O", 0.9787, 0.6229, 0.4], ["O", 0.6248, 0.1191, 0.3855], ["O", 0.4492, 0.9974, 0.459], ["O", 0.7376, 0.3768, 0.6292], ["Sn", 0.8775, 0.9489, 0.3576], ["Sn", 0.1603, 0.0401, 0.8357], ["O", 0.9546, 0.1064, 0.4027], ["O", 0.5029, 0.6539, 0.8637], ["Si", 0.5317, 0.0884, 0.5049], ["O", 0.8372, 0.8644, 0.6255], ["O", 0.7875, 0.6181, 0.5992], ["Sn", 0.0757, 0.0365, 0.2595], ["O", 0.7295, 0.4919, 0.4382], ["O", 0.9121, 0.8069, 0.3836], ["O", 0.5244, 0.204, 0.8911], ["O", 0.3708, 0.7924, 0.8488], ["Si", 0.9775, 0.728, 0.8289], ["O", 0.3488, 0.1607, 0.3753], ["O", 0.5353, 0.0375, 0.7733], ["O", 0.8087, 0.4755, 0.7171], ["O", 0.7535, 0.8048, 0.3066], ["O", 0.1974, 0.4764, 0.7512], ["O", 0.1066, 0.0323, 0.3335], ["Si", 0.4562, 0.2978, 0.3467], ["O", 0.0826, 0.2184, 0.7619], ["O", 0.9234, 0.9918, 0.2114], ["O", 0.9879, 0.1091, 0.4971], ["O", 0.3846, 0.8043, 0.5877], ["O", 0.5583, 0.7516, 0.5314], ["O", 0.7388, 0.3769, 0.8201], ["O", 0.6658, 0.2282, 0.4903], ["Si", 0.4409, 0.565, 0.6582], ["O", 0.422, 0.4522, 0.2149], ["Si", 0.2695, 0.8366, 0.824], ["Si", 0.4278, 0.2471, 0.5666], ["O", 0.7383, 0.156, 0.8389], ["H", 0.6684, 0.3302, 0.2243], ["H", 0.1448, 0.3847, 0.2153], ["H", 0.3661, 0.493, 0.2192], ["H", 0.4515, 0.1707, 0.2345], ["H", 0.0022, 0.4276, 0.8887], ["H", 0.4537, 0.1253, 0.8745], ["H", 0.2451, 0.2664, 0.8868], ["H", 0.5101, 0.278, 0.8831]]}, "structure_after_r2scan": {"lattice_angstrom": [[11.46, 0.0, 0.0], [-5.73, 9.924, 0.0], [0.0, 0.0, 27.194]], "sites_fractional": [["Mo", 0.0916, 0.5779, 0.0469], ["Se", 0.7571, 0.2417, 0.9851], ["Se", 0.7618, 0.2441, 0.1074], ["Mo", 0.2595, 0.9077, 0.0485], ["Se", 0.9264, 0.5787, 0.9857], ["Se", 0.9257, 0.5771, 0.1082], ["Mo", 0.0915, 0.0792, 0.0475], ["Se", 0.7612, 0.7435, 0.9855], ["Se", 0.7606, 0.7444, 0.1083], ["Mo", 0.2618, 0.4091, 0.047], ["Se", 0.9273, 0.0774, 0.9846], ["Se", 0.9253, 0.0799, 0.1072], ["Mo", 0.4304, 0.7478, 0.0476], ["Se", 0.0973, 0.4134, 0.9851], ["Se", 0.0924, 0.4097, 0.1071], ["Mo", 0.4302, 0.2471, 0.0478], ["Se", 0.0962, 0.9136, 0.9864], ["Se", 0.0936, 0.9131, 0.1091], ["Mo", 0.5914, 0.5784, 0.047], ["Se", 0.2623, 0.2438, 0.9867], ["Se", 0.2616, 0.2447, 0.1088], ["Mo", 0.7611, 0.9095, 0.0466], ["Se", 0.4254, 0.578, 0.986], ["Se", 0.4267, 0.5788, 0.1084], ["Mo", 0.5904, 0.0776, 0.0473], ["Se", 0.2614, 0.7448, 0.9863], ["Se", 0.26, 0.7416, 0.1091], ["Mo", 0.7599, 0.4085, 0.0465], ["Se", 0.4229, 0.0756, 0.9871], ["Se", 0.4264, 0.0778, 0.1094], ["Mo", 0.9299, 0.7475, 0.0473], ["Se", 0.5932, 0.4119, 0.9858], ["Se", 0.5964, 0.4136, 0.1086], ["Mo", 0.9287, 0.2466, 0.0452], ["Se", 0.5946, 0.9124, 0.9857], ["Se", 0.5963, 0.9134, 0.1085], ["Si", 0.6945, 0.2489, 0.347], ["O", 0.4068, 0.694, 0.6675], ["Si", 0.0615, 0.3518, 0.7592], ["O", 0.9688, 0.3165, 0.71], ["O", 0.974, 0.1215, 0.591], ["Sn", 0.229, 0.5229, 0.5782], ["O", 0.592, 0.4779, 0.8623], ["O", 0.812, 0.3858, 0.3716], ["O", 0.3894, 0.0934, 0.715], ["Si", 0.4689, 0.8406, 0.6436], ["O", 0.6372, 0.9051, 0.8237], ["Si", 0.8635, 0.49, 0.417], ["O", 0.56, 0.3426, 0.6962], ["O", 0.4682, 0.2522, 0.2197], ["O", 0.4605, 0.139, 0.5416], ["O", 0.3283, 0.2763, 0.5397], ["O", 0.8711, 0.1964, 0.2197], ["Si", 0.6486, 0.8576, 0.3045], ["O", 0.5356, 0.4467, 0.3782], ["Si", 0.8439, 0.3032, 0.2508], ["Si", 0.4258, 0.9845, 0.7352], ["O", 0.8296, 0.4616, 0.5427], ["O", 0.1472, 0.3442, 0.5448], ["O", 0.1129, 0.6727, 0.2311], ["Si", 0.6779, 0.0499, 0.7997], ["O", 0.2092, 0.505, 0.2149], ["O", 0.6767, 0.9243, 0.3614], ["O", 0.359, 0.4073, 0.9026], ["O", 0.308, 0.9946, 0.8466], ["O", 0.3552, 0.4804, 0.6169], ["Si", 0.3374, 0.3687, 0.4923], ["O", 0.6175, 0.8967, 0.6181], ["O", 0.0475, 0.7526, 0.3116], ["Si", 0.4586, 0.4991, 0.8613], ["Si", 0.5526, 0.8763, 0.5627], ["Si", 0.3772, 0.3151, 0.2416], ["Si", 0.8433, 0.325, 0.8389], ["Si", 0.7373, 0.473, 0.5848], ["O", 0.8196, 0.0842, 0.6637], ["Si", 0.0317, 0.7737, 0.3705], ["O", 0.2172, 0.2203, 0.2305], ["Si", 0.4947, 0.7665, 0.8303], ["O", 0.4285, 0.5132, 0.7132], ["O", 0.607, 0.6516, 0.6447], ["Si", 0.3533, 0.7642, 0.3122], ["O", 0.7597, 0.2217, 0.2983], ["Si", 0.8517, 0.0585, 0.2445], ["Si", 0.7243, 0.5119, 0.8307], ["O", 0.5803, 0.4003, 0.5688], ["O", 0.171, 0.1755, 0.8806], ["O", 0.3111, 0.8591, 0.2798], ["O", 0.1442, 0.0617, 0.4329], ["Sn", 0.5287, 0.9357, 0.4074], ["O", 0.9436, 0.0925, 0.2959], ["O", 0.4658, 0.9352, 0.6857], ["O", 0.8935, 0.2663, 0.5362], ["O", 0.8623, 0.6218, 0.8586], ["O", 0.1476, 0.0387, 0.7635], ["Si", 0.4077, 0.2212, 0.6835], ["O", 0.4877, 0.7742, 0.4472], ["O", 0.0351, 0.0711, 0.6818], ["Si", 0.8317, 0.3474, 0.5079], ["O", 0.3795, 0.5307, 0.5012], ["Si", 0.7675, 0.7187, 0.6406], ["O", 0.4429, 0.6942, 0.7774], ["O", 0.7895, 0.0909, 0.7569], ["O", 0.4722, 0.3788, 0.4668], ["O", 0.9063, 0.3843, 0.8931], ["Si", 0.5927, 0.493, 0.4341], ["Si", 0.1526, 0.8051, 0.2657], ["Si", 0.8218, 0.179, 0.7067], ["Si", 0.1392, 0.1448, 0.7267], ["O", 0.5812, 0.2809, 0.3248], ["O", 0.694, 0.9635, 0.2578], ["O", 0.3014, 0.8635, 0.7655], ["O", 0.3954, 0.2019, 0.6244], ["O", 0.7092, 0.2237, 0.7009], ["Si", 0.0007, 0.2128, 0.5427], ["O", 0.7095, 0.5745, 0.779], ["Si", 0.9187, 0.0357, 0.6406], ["O", 0.3885, 0.4541, 0.8067], ["O", 0.7674, 0.3591, 0.2163], ["Si", 0.5117, 0.6769, 0.4821], ["O", 0.9892, 0.4245, 0.2676], ["Si", 0.365, 0.5353, 0.7625], ["O", 0.9176, 0.4301, 0.46], ["O", 0.3748, 0.819, 0.3667], ["Si", 0.1323, 0.5522, 0.2546], ["Si", 0.0774, 0.1538, 0.4459], ["Si", 0.8312, 0.6235, 0.7388], ["O", 0.8226, 0.71, 0.6946], ["O", 0.2868, 0.2434, 0.703], ["O", 0.6071, 0.0141, 0.5332], ["O", 0.1447, 0.9244, 0.237], ["O", 0.9724, 0.3625, 0.8037], ["O", 0.184, 0.8946, 0.3853], ["O", 0.1303, 0.7345, 0.84], ["O", 0.6107, 0.6359, 0.4532], ["O", 0.0083, 0.8788, 0.8489], ["O", 0.9673, 0.7125, 0.7704], ["O", 0.2115, 0.3035, 0.4533], ["O", 0.4889, 0.7615, 0.2945], ["O", 0.2273, 0.6117, 0.303], ["Si", 0.2082, 0.046, 0.3822], ["Si", 0.7085, 0.3605, 0.6872], ["O", 0.3915, 0.3321, 0.3006], ["O", 0.9861, 0.6337, 0.399], ["O", 0.6289, 0.1233, 0.3826], ["O", 0.463, 0.0105, 0.4593], ["O", 0.7481, 0.388, 0.6302], ["Sn", 0.8887, 0.9612, 0.3579], ["Sn", 0.1702, 0.05, 0.8345], ["O", 0.9657, 0.119, 0.4026], ["O", 0.5104, 0.6625, 0.8665], ["Si", 0.548, 0.1009, 0.5051], ["O", 0.8474, 0.877, 0.6271], ["O", 0.7944, 0.6293, 0.6004], ["Sn", 0.0856, 0.0492, 0.2602], ["O", 0.7375, 0.5027, 0.4384], ["O", 0.9224, 0.8193, 0.3838], ["O", 0.5285, 0.2165, 0.8971], ["O", 0.3856, 0.8077, 0.8507], ["Si", 0.9921, 0.739, 0.8293], ["O", 0.3588, 0.1716, 0.3752], ["O", 0.5466, 0.0459, 0.7757], ["O", 0.8224, 0.4868, 0.718], ["O", 0.7651, 0.8171, 0.3069], ["O", 0.2057, 0.4887, 0.756], ["O", 0.1158, 0.0436, 0.334], ["Si", 0.4667, 0.3087, 0.3465], ["O", 0.0948, 0.2298, 0.7631], ["O", 0.9316, 0.9992, 0.2128], ["O", 0.9937, 0.1189, 0.4968], ["O", 0.4007, 0.827, 0.588], ["O", 0.5672, 0.7604, 0.5341], ["O", 0.7477, 0.3848, 0.8208], ["O", 0.6811, 0.2407, 0.4897], ["Si", 0.4502, 0.5795, 0.6592], ["O", 0.4356, 0.4564, 0.2123], ["Si", 0.2835, 0.8502, 0.8253], ["Si", 0.4407, 0.2549, 0.5682], ["O", 0.7452, 0.1634, 0.8423], ["H", 0.6745, 0.3332, 0.223], ["H", 0.1679, 0.4084, 0.2116], ["H", 0.391, 0.5078, 0.2184], ["H", 0.4469, 0.1653, 0.2326], ["H", 0.9956, 0.4616, 0.8915], ["H", 0.4648, 0.1402, 0.8775], ["H", 0.2537, 0.271, 0.8855], ["H", 0.5266, 0.2943, 0.8844]]}, "definitions": "The barrier for holes is the channel's valence edge less the insulator's, and that for electrons is the insulator's conduction edge less the channel's. By our own rule, the glass's valence edge passes over one filled level for every 20 anions, which in oxides usually puts it 0.2 to 0.7 eV under the highest, and with nitrogen can put it further. Its conduction edge passes over up to as many empty levels that are spread over fewer than ten atoms.", "notes_on_the_results": {"why_null": "Most of this design's stacks have no gap, so charge can cross their interfaces and pin the line-up. The mean barriers are left null, as are those of each stack with no gap."}, "run_times": ["r²SCAN and HSE06 on the channel in our DFT code, 2 runs (3 to 12 atoms): 10 to 58 s each on 16 vCPUs (AMD EPYC).", "melt, quench and vibrations of the glass with PET-MAD, 6 runs (117 atoms): 1,488 to 1,783 s each on 4 vCPUs (Intel Xeon).", "r²SCAN relaxation of the glass in our DFT code, 6 runs (117 atoms): 205 to 580 s each on 16 vCPUs (AMD EPYC, Intel Xeon).", "levels of the glass in our DFT code, once with HSE06 and twice with dielectric-dependent PBE0, 6 runs (117 atoms): 222 to 464 s each on 16 vCPUs (AMD EPYC).", "melt and quench of the film with PET-MAD, 16 runs (150 atoms): 1,483 to 2,950 s each on 4 vCPUs (AMD EPYC, Intel Xeon).", "relaxation of the sheet on the film with PET-MAD and D3, 16 runs (186 atoms): 388 to 868 s each on 4 vCPUs (AMD EPYC, Intel Xeon).", "r²SCAN+rVV10 relaxation of the stack in our DFT code, 16 runs (186 atoms): 90 to 1,015 s each on 16 vCPUs (AMD EPYC, Intel Xeon)."]}